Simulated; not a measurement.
{"formula": "MgZn3Se4", "space_group": "I-42m", "property": "elastic stiffness", "method": {"name": "r²SCAN, from the stresses under strains of about 1% with the atoms relaxed, at 0 K", "program": "dft", "known_error": "In our tests of r²SCAN on semiconductors and insulators without moments, the bulk modulus was typically 6% from the measured one (167 crystals), and the shear modulus 4%, mostly too high (57)."}, "notes": ["The constants are the independent ones, in Voigt's notation, with x along a and y in the plane of a and b.", "The first three moduli are a polycrystal's, as Hill's means of Reuss's and Voigt's bounds, and they give the sound speeds and the Debye temperature. The hydrostatic bulk modulus is a single crystal's, in the limit of zero pressure. The minimum conductivity is Cahill's estimate of what vibrations alone would carry in the same solid fully disordered, at high temperature, and isn't the crystal's.", "An elastically stable crystal can still have unstable vibrations.", "The remaining notes are on the crystal's structure and ground state.", "The gap in r²SCAN is typically 20 to 30% too narrow, by our tests."], "structure": {"cell": {"a": 5.739, "c": 11.465}, "sites": [["Mg", "2a", 0, 0, 0], ["Zn", "2b", 0, 0, 0.5], ["Zn", "4d", 0, 0.5, 0.25], ["Se", "8i", 0.2422, 0.2422, 0.3718]], "relaxed_in": "r²SCAN", "starting_structure": "a calculated one from the Alexandria database"}, "values": {"bulk_modulus_GPa": 60.8, "shear_modulus_GPa": 25.7, "young_modulus_GPa": 67.5, "poisson_ratio": 0.31, "elastically_stable": true, "elastic_constants_GPa": {"C11": 81.8, "C12": 50.1, "C13": 50.3, "C33": 81.7, "C44": 35.6, "C66": 35.6}, "density_g_per_cm3": 4.72, "hydrostatic_bulk_modulus_GPa": 60.8, "bulk_modulus_bounds_GPa": [60.8, 60.8], "shear_modulus_bounds_GPa": [23.6, 27.7], "universal_anisotropy_index": 0.85, "bulk_over_shear_modulus": 2.37, "young_moduli_along_x_y_z_GPa": [43.6, 43.6, 43.3], "linear_compressibilities_along_x_y_z_per_TPa": [5.49, 5.49, 5.48], "longitudinal_sound_speed_km_per_s": 4.49, "transverse_sound_speed_km_per_s": 2.33, "mean_sound_speed_km_per_s": 2.61, "debye_temperature_K": 271, "minimum_lattice_thermal_conductivity_W_per_m_K": 0.62}, "ground_state": {"method": "r²SCAN", "program": "dft", "energy_above_hull_meV_per_atom": 11, "magnetic_order": "none"}, "run_times": {"this_property": ["r²SCAN relaxation in a fixed cell for the elastic constants, 2 runs (8 atoms, 5×5×5 k-mesh, 4 steps): 15 to 38 s each on 16 vCPUs (AMD EPYC).", "r²SCAN relaxation in a fixed cell for the elastic constants, 2 runs (8 atoms, 5×5×5 k-mesh, 5 steps): 37 to 74 s each on 4 vCPUs (AMD EPYC).", "Together these used 22 vCPU-minutes."]}}